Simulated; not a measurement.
{"formula": "C10H13ClN2O4S", "space_group": "C2/m", "property": "orbital make-up of the electronic states", "method": {"name": "r²SCAN+rVV10, with Löwdin's projections of the states", "program": "our DFT code", "known_error": "In our tests on 61 crystals, our DFT code and VASP agreed within 0.05 eV on a centre and 1 point on a share nine times in ten, but another choice of orbitals often changes a share by 10 to 60% of itself, and typically moves a centre by 0.1 eV, or by 0.3 for an early metal's d and 0.7 for a metal's p."}, "notes": ["Our DFT code projects the states on free atoms' orbitals, made orthogonal by Löwdin's method, and our own script averages over energy, so counts and shares are approximate.", "A shell's centre is the mean energy of the middle 80% of its filled states, over all its element's atoms, and its marks are the means around their 10% and 90% points. Its count includes its share of the bonds, so a formally empty shell has one too.", "Energies are from the valence-band top, and states are counted down to −12 eV. A shell may have gaps between its marks, so its centre is a mean and needn't be a level. Weight in a distant band can pull a mark far out, and the centre too.", "The shares of the highest filled and the lowest empty state are means over any states that are degenerate with them. Those within 0.3 eV can differ, since a flatter band nearby can outweigh that state.", "The rest of the states lies in shells that aren't named, such as most elements' outer s, or in no orbital, as between the atoms.", "The remaining notes are on the crystal's structure and ground state.", "In a crystal of molecules, the gap in r²SCAN+rVV10 was typically 35 to 45% narrower than by G₀W₀ in our tests."], "caution": "Some of these results are doubtful; see the notes after them.", "structure": {"cell": {"a": 16.165, "b": 6.643, "c": 12.29, "beta": 109.02}, "sites": [["C", "4i", 0.1256, 0, 0.4266], ["C", "4i", 0.1629, 0, 0.3402], ["C", "4i", 0.1808, 0, 0.5402], ["C", "4i", 0.2535, 0, 0.3656], ["C", "4i", 0.2718, 0, 0.5685], ["C", "4i", 0.3076, 0, 0.479], ["C", "4i", 0.2967, 0, 0.7719], ["C", "4i", 0.3387, 0, 0.9792], ["C", "8j", 0.1237, 0.309, 0.9574], ["H", "4i", 0.0553, 0, 0.4068], ["H", "4i", 0.2819, 0, 0.297], ["H", "4i", 0.2676, 0, 0.9546], ["H", "4i", 0.378, 0, 0.4991], ["H", "4i", 0.3938, 0, 0.6971], ["H", "8j", 0.026, 0.3833, 0.6861], ["H", "8j", 0.0525, 0.307, 0.9345], ["H", "8j", 0.1398, 0.2989, 0.878], ["H", "8j", 0.1508, 0.1775, 1.0102], ["O", "4i", 0.3604, 0, 0.8714], ["O", "4i", 0.4976, 0, 0.7056], ["O", "8j", 0.0842, 0.183, 0.6419], ["N", "4i", 0.2146, 0, 0.7667], ["N", "4i", 0.3264, 0, 0.6817], ["S", "4i", 0.1345, 0, 0.65], ["Cl", "4i", 0.0951, 0, 0.198]], "relaxed_in": "r²SCAN+rVV10", "starting_structure": "a measured one from the Crystallography Open Database"}, "values": {"filled_shells": {"C 2p": {"electrons_per_atom": 2.7, "centre_eV": -5.1, "lower_mark_eV": -9.4, "upper_mark_eV": -1.7}, "H 1s": {"electrons_per_atom": 0.6, "centre_eV": -5.5, "lower_mark_eV": -9.4, "upper_mark_eV": -2.9}, "O 2p": {"electrons_per_atom": 4.7, "centre_eV": -4.1, "lower_mark_eV": -8.1, "upper_mark_eV": -1.6}, "N 2p": {"electrons_per_atom": 3.7, "centre_eV": -4.79, "lower_mark_eV": -10.2, "upper_mark_eV": -1.1}, "S 3p": {"electrons_per_atom": 1.5, "centre_eV": -7.81, "lower_mark_eV": -11.2, "upper_mark_eV": -4.3}, "Cl 3p": {"electrons_per_atom": 5.1, "centre_eV": -3.27, "lower_mark_eV": -6.6, "upper_mark_eV": -1.6}}, "shares_within_0.3_eV_of_the_valence_band_top_percent": {"C 2p": 51, "N 2p": 28, "O 2p": 10, "Cl 3p": 9, "the rest": 1}, "shares_within_0.3_eV_of_the_conduction_band_bottom_percent": {"C 2p": 83, "O 2p": 3, "N 2p": 3, "S 3p": 3, "the rest": 8}, "shares_of_the_highest_filled_state_percent": {"C 2p": 51, "N 2p": 31, "O 2p": 10, "Cl 3p": 6, "the rest": 1}, "shares_of_the_lowest_empty_state_percent": {"C 2p": 82, "N 2p": 4, "O 2p": 4, "S 3p": 3, "the rest": 8}}, "ground_state": {"method": "r²SCAN+rVV10", "program": "our DFT code", "energy_above_hull_meV_per_atom": 241, "magnetic_order": "none"}, "notes_on_the_results": {"notes": ["What a shell has below the lowest energy that is counted, as in the 2s bands of N, O and F, is left out, so its count can be short. That limit may run through a band here, so the marks and centres of N 2p and S 3p may depend on it.", "The remaining notes are on the crystal's structure and ground state.", "The crystal's relaxation moved far from the starting structure.", "Its volume ends 6% smaller than in the measured structure from which it began. The calculation leaves out thermal and zero-point expansion."]}, "run_times": {"this_property": ["Our DFT code, r²SCAN+rVV10 single point with density of states (62 atoms, 48 k-points, 405-point k-mesh for the density of states): 1.9 min on 16 vCPUs (Intel Xeon)."]}}